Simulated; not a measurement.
{"formula": "MnB", "space_group": "Pnma", "property": "relaxed structure and ground state", "method": {"name": "revPBE+D3", "program": "dft", "in_general": "The crystal is relaxed with density functional theory in a plane-wave PAW code, using revPBE+D3, with spin. That is revPBE, a GGA functional, with the D3(BJ) correction for dispersion forces. DFT starts from a learned potential's guess (PET-MAD or PET-OMat) where that lies near the starting structure, and from the starting structure too where the guess goes far. A few collinear magnetic orders are tried wherever a moment survives, and the relaxation keeps the starting symmetry unless such an order lowers it. All this is at 0 K, for perfectly ordered crystals, without zero-point energy, spin–orbit coupling or a Hubbard U."}, "values": {"volume_Å3_per_atom": 8.07, "density_g_per_cm3": 6.77, "formation_energy_eV_per_atom": -0.582, "band_gap_eV": 0.0, "magnetic_order": "ferromagnetic", "net_spin_moment_μB_per_formula_unit": 1.8, "largest_atomic_spin_moment_μB": 1.76}, "structure": {"cell": {"a": 5.372, "b": 2.953, "c": 4.07}, "sites": [["Mn", "4c", 0.1752, 0.25, 0.1227], ["B", "4c", 0.0342, 0.25, 0.6163]], "relaxed_in": "revPBE+D3", "starting_structure": "a measured one from the Crystallography Open Database", "before_relaxation": {"space_group": "Pnma", "cell": {"a": 5.563, "b": 2.977, "c": 4.147}, "sites": [["Mn", "4c", 0.1759, 0.25, 0.1208], ["B", "4c", 0.0341, 0.25, 0.6128]]}}, "measured": ["Measured at 300 K: a = 5.563 Å, b = 2.977 Å and c = 4.147 Å (Bocarsly et al., Chemistry of Materials, 2019; COD 4003013). The relaxed volume is 6.0% smaller. In the measured cell, the relaxed fractional coordinates put every atom within 0.02 Å of its measured place."], "notes_on_the_results": {"notes": ["Relaxed MnB: space group Pnma, 8 atoms in the primitive cell, 8.07 Å³ per atom, 6.77 g/cm³", "Neighbours: Mn has 7 B at 2.14 to 2.20 Å and 10 Mn at 2.59 to 2.95 Å. B has 2 B at 1.79 Å (111° apart) and 7 Mn at 2.14 to 2.20 Å.", "Formation energy: −0.582 eV per atom, from antiferromagnetic γ-Mn (space group I4/mmm, not its usual form) and α-rhombohedral B (space group R-3m).", "Magnetism: ferromagnetic, with a net moment of 1.80 μB per formula unit (μ₀M = 1.298 T). The moments within atomic spheres, whose radii are about 0.4 of each atom's shortest bond and so grow with it, are Mn 1.76, B −0.06 μB.", "This is the lowest state found from 19 collinear starts. On the structure relaxed from parallel spins, rougher runs with fewer k-points give the states these energies in meV per Mn, by the share of Mn–Mn pairs that are opposed: parallel, 0; none at 2.59 Å, half at 2.64 Å and half at 2.88 Å, +64; 1/4 at 2.59 Å, half at 2.64 Å and 1/4 at 2.88 Å, +78; half at 2.59 Å, half at 2.64 Å and none at 2.88 Å, +100; all at 2.59 Å, none at 2.64 Å and all at 2.88 Å (1.2 μB on Mn), +148. With each relaxed and with the full k-points, the best other state lies 57 meV per Mn higher. The list leaves out further states, from +127 up.", "Band gap (revPBE+D3): none, so it is a metal. The density of states at the Fermi level, averaged over about 0.1 eV, is 0.53 per eV per atom. Its spin polarisation is 34%, in favour of the majority spin."]}, "run_times": {"this_calculation": ["revPBE+D3 single point, 17 runs: from 5 s (8 atoms, 120 k-points, spin-polarised) to 13 s (8 atoms, 1,344 k-points, spin-polarised) on 4 vCPUs (AMD EPYC), summing to 2.3 min.", "revPBE+D3 single point, 11 runs (spin-polarised): from 4 s (16 atoms, 288 k-points, light settings) to 30 s (32 atoms, 360 k-points) on 16 vCPUs, summing to 1.8 min.", "revPBE+D3 relaxation, 4 runs (spin-polarised): from 4 s (8 atoms, 540 k-points, 7 steps) to 17 s (32 atoms, 160 k-points, 7 steps) on 16 vCPUs (AMD EPYC), summing to 41 s.", "revPBE+D3 single point with band energies (8 atoms, 1,344 k-points, bands at 524 k-points, spin-polarised): 8 s on 16 vCPUs (AMD EPYC).", "s-dftd3, D3 dispersion energies at several volumes (8 atoms): 1 s on 4 vCPUs (Intel Xeon).", "Together these used 50 vCPU-minutes."]}}